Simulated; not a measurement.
{"formula": "La4C2N5", "space_group": "C2/m", "property": "Bader charges", "method": {"name": "r²SCAN, with Bader's analysis of the density", "program": "our DFT code", "known_error": "In our tests on over 100 crystals, our DFT code's and VASP's mean charges of an element differed by 0.01 e in the median, and by about 0.3 e at most, in perchlorates, where our DFT code's match a calculation with all the electrons."}, "notes": ["Sites are numbered by element in the order of the structure's list, and are given only where an element's atoms differ by 0.05 e or more.", "A Bader charge is not an oxidation state: in a salt it's usually smaller, and in an alloy it also counts how the atoms share the space.", "Our own script averages the atoms' charges, and gives any maximum of the density on a bond between two like atoms of a non-metal or metalloid to those atoms.", "Electrons between the atoms, as in an electride, count as an atom's unless the density has a maximum there."], "structure": {"cell": {"a": 12.345, "b": 3.758, "c": 8.996, "beta": 130.05}, "sites": [["La", "4i", 0.077, 0, 0.3397], ["La", "4i", 0.3093, 0, 0.8865], ["C", "4i", 0.425, 0, 0.4068], ["N", "2a", 0, 0, 0], ["N", "4i", 0.3101, 0, 0.4064], ["N", "4i", 0.3927, 0, 0.2229]], "relaxed_in": "r²SCAN", "starting_structure": "a calculated one from the Open Quantum Materials Database"}, "values": {"mean_charges_e": {"La": 1.73, "C": 0.5, "N": -1.59}, "charges_of_unlike_sites_e": {"N1": -1.82, "N2": -1.52, "N3": -1.53}, "mean_basin_volumes_Å3": {"La": 19.7, "C": 6.9, "N": 13.4}}, "ground_state": {"method": "r²SCAN", "program": "our DFT code", "energy_above_hull_meV_per_atom": 40, "magnetic_order": "none"}, "run_times": {"this_property": ["Our DFT code, r²SCAN single point with Bader charges (11 atoms, 648 k-points): 13 s on 16 vCPUs (AMD EPYC)."]}}